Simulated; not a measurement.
{"formula": "TaC", "space_group": "Fm-3m", "property": "dilute substitutional solute", "of": {"solute": "Pd"}, "method": {"name": "r²SCAN supercell, relaxed in a fixed cell and corrected for its strain", "program": "dft", "known_error": "In pure non-magnetic metals, plain r²SCAN missed 22 measured heats of solution by 0.13 eV on average and up to 0.5, 32 changes of volume by 0.6 Å³ and up to 3.8, with transition metals' the worst, and 18 bindings with a vacancy by 0.07 eV and up to 0.2, and all three heats at saturation were 0.3 to 0.7 eV too high; no compound was checked."}, "notes": ["One atom of Pd took the place of one of Ta or C in a supercell of 54 atoms that repeats every 9.5 Å, and the atoms were relaxed in the fixed cell. Each of two unlike sites was calculated.", "No site between the atoms was calculated. Each relaxation kept its starting symmetry, so a lower form with less would have been missed. Zero-point motion and the entropy of vibrations are left out.", "The values leave out spin–orbit coupling."], "values": {"replaces": "Ta", "heat_of_solution_from_its_element_eV": 3.43, "chemical_potential_of_the_replaced_atom_for_that_heat_from_its_element_eV": -1.38, "heat_of_solution_at_saturation_eV": 3.63, "change_of_volume_Å3_per_solute_atom": 1.9, "strongest_binding_with_a_neighbouring_vacancy_that_is_not_rare_at_that_chemical_potential_eV": 1.87, "that_vacancy_is_of": "C"}, "structure": {"cell": {"a": 4.462}, "sites": [["Ta", "4a", 0, 0, 0], ["C", "4b", 0.5, 0.5, 0.5]], "relaxed_in": "r²SCAN", "starting_structure": "a measured one from the Crystallography Open Database"}, "ground_state": {"method": "r²SCAN", "program": "dft", "energy_above_hull_meV_per_atom": 0, "magnetic_order": "none"}, "notes_on_the_results": {"notes": ["Its heat of solution on Ta is 3.43 eV, counted from fcc Pd (space group Fm-3m, ferromagnetic in r²SCAN, unlike the real metal; the moments lower it by about 10 meV per atom). That is for the growth of the host that favours the solute most, with a chemical potential, counted from the element at 0 K, of −1.38 eV for Ta, in equilibrium with elemental C. It would be 3.58 eV on C, in the growth that favours each. So those differences aren't site preferences. In a growth in which the host is poorest in Ta, the Pd prefers the site of Ta to that of C by 0.51 eV. In a growth in which the host is poorest in C, the Pd prefers the site of C to that of Ta by 0.20 eV. At saturation the heat on Ta is 3.63 eV, with chemical potentials, counted from the elements at 0 K, of −0.21 eV for Pd and −1.38 eV for Ta, in equilibrium with elemental C and solid TaPd₅ from Alexandria. That heat depends on how stable solid TaPd₅ really is, for which only a predicted structure was used. The higher that is, the less dissolves.", "Relaxing moves the nearest atoms: 6 C by 0.07 Å outwards on average. By the cell's stress and the host's bulk modulus, each atom of Pd would swell the crystal by 1.9 Å³, or 17% of a mean atom's volume. The Pd has next to no moment.", "Its binding energy with a vacancy of C at 2.23 Å is 1.87 eV, so they attract. There the Pd, which is on Ta, moves 1.00 Å towards the empty site, which is 45% of the way. With other neighbours it is −0.41 eV for Ta at 3.16 Å. Each is counted from the solute and the vacancy in cells of their own, with every cell corrected for its strain. With the vacancy of C at 2.23 Å, the Pd has gone 45% of the way to that site, and the pair might part more easily by leaving it there. A lone vacancy takes 0.65 eV on C and 1.86 eV on Ta, in the growth for which the heat of solution is given. A kind that takes over 0.3 eV more than the cheapest is rare, and its binding doesn't count."]}, "run_times": {"this_property": ["Choice of a supercell: 5 s on 16 vCPUs (Intel Xeon).", "r²SCAN single point, 3 runs (2 atoms, 18×18×18 k-mesh): 5 to 10 s each on 4 vCPUs (Intel Xeon), summing to 22 s.", "r²SCAN single point, 18 runs: from 12 s (53 atoms, 3×3×3 k-mesh, spin-polarised) to 1.7 min (53 atoms, 6×6×6 k-mesh) on 16 vCPUs, summing to 11 min.", "r²SCAN relaxation in a fixed cell, 12 runs (3×3×3 k-mesh): from 7 s (54 atoms, 5 steps) to 53 s (53 atoms, 9 steps) on 16 vCPUs, summing to 4.7 min.", "Together these used 4.2 vCPU-hours.", "Its runs, timed or not, include those on the perfect crystal, but not any shared ones behind its elements' energies and its competing phases."]}}